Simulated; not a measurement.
{"formula": "HgGa2S4", "space_group": "I-4", "property": "the band gap in the modified Becke–Johnson potential, a semilocal stand-in for a hybrid", "method": {"name": "the mBJ potential, starting from the crystal as relaxed in r²SCAN", "program": "VASP 6.6.1", "run_in": "mBJ", "in_general": "Tran and Blaha's potential (2009) is made for gaps. It is self-consistent on the ground state's structure and magnetic order, without spin–orbit coupling. In our tests against measured gaps, it erred by 0.2 eV without bias for 29 common s–p semiconductors, where r²SCAN was 0.55 too low. mBJ averaged 0.7 too low for wide-gap insulators, 0.4 for empty d shells and 1.3 for copper(I). Open d shells can be far off. VASP gives the potential and its levels, and our own scripts find the band edges.", "caveats": ["The authors of mBJ fitted its two parameters to the measured band gaps of 23 solids, and this crystal may have been among them."]}, "values": {"band_gap_in_mBJ_in_eV": 2.72, "excess_of_the_least_direct_gap_over_the_band_gap_in_mBJ_in_eV": 0}, "structure": {"cell": {"a": 5.588, "c": 10.26}, "sites": [["Hg", "2a", 0, 0, 0], ["Ga", "2b", 0, 0, 0.5], ["Ga", "2c", 0, 0.5, 0.25], ["S", "8g", 0.2306, 0.2269, 0.6365]], "relaxed_in": "r²SCAN", "starting_structure": "a measured one from the Crystallography Open Database"}, "notes_on_the_results": {"notes": ["Band gap in mBJ, by VASP, on the structure that r²SCAN gave: 2.72 eV, direct, at Γ.", "The potential's strength c, which follows from the cell's mean of |∇ρ|/ρ, is 1.28. Becke and Johnson's own potential has c = 1.", "Band gap in r²SCAN itself, by our DFT code in the ground state: 2.05 eV, direct, at Γ."]}, "run_times": {"this_calculation": ["VASP, mBJ ground state and band-edge search (7 atoms, 4×4×4 k-mesh): 73 s on 16 vCPUs (Intel Xeon)."]}}